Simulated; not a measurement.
{"formula": "TlNpSe2Cl", "space_group": "P2_1/m", "property": "refractive index and optical absorption", "method": {"name": "r²SCAN+rVV10 by independent particles, moved to HSE06's gap, without excitons, local fields, phonons or spin–orbit coupling", "program": "dft", "known_error": "We have no test on magnets, and in our tests on 54 other crystals with direct gaps over 1.2 eV, it missed the refractive index measured below the gap by 3% on average."}, "notes": ["In a magnet one shift for all transitions is crude, and those within an ion's own shell, which colour many such crystals, are missing. With Tl and Np, spin–orbit coupling could lower the edge by anything from almost nothing to about 1.2 eV, and no value from this spectrum is corrected for that. If p, d or f levels of Tl and Np form a band edge, spin–orbit coupling mixes them, which can brighten a weak or forbidden transition, though not one that parity forbids. r²SCAN+rVV10 misplaces the f levels of Np, so the transitions from or to them are unreliable.", "Spin–orbit coupling, which is left out, splits a partly filled f shell, and may change the gap and this spectrum markedly.", "The onsets share the error of HSE06's gap. We have no test on such magnets, and in our tests on four magnetic dioxides of actinides HSE06 missed the measured gap by 0.3 eV on average.", "The remaining notes are on the crystal's structure and ground state.", "A partly filled 5f shell has several states in r²SCAN, and a calculation can end in one that is up to 0.1 eV per atom above the lowest, with another gap and another ranking of the magnetic orders.", "The ground state's moments on neptunium are the spins alone, without the orbital moments that spin–orbit coupling brings. The real moments on neptunium, and their order, may be quite different, or they may vanish.", "r²SCAN puts the filled 5f levels of neptunium too high and the empty ones too low, so the real gap may be much wider than r²SCAN's.", "With spin–orbit coupling a gap in r²SCAN+rVV10 is usually too narrow, so it needn't be nearer the real one than the gap without.", "r²SCAN+rVV10 can choose the wrong magnetic order, or give one to a crystal that really has none."], "caution": "The crystal's structure or ground state is in some doubt; see the notes after the results.", "values": {"refractive_index_at_long_wavelengths": 2.51, "electronic_permittivity": 6.29, "refractive_index_at_589_nm": 2.79, "refractive_index_at_589_nm_by_polarisation": {"at 4° from c": 2.45, "nearly perpendicular to the bc plane": 2.83, "along b": 3.05}, "birefringence_at_long_wavelengths": 0.282, "birefringence_at_589_nm": 0.601, "abbe_number": null, "onset_of_direct_absorption_at_1_per_μm_eV": 1.88, "onset_above_band_gap_eV": 0.07, "onset_of_direct_absorption_at_10_per_μm_eV": 2.54, "direct_absorption_at_589_nm_per_μm": 1.8, "efficiency_of_an_ideal_solar_cell_0.5_μm_thick_by_direct_absorption_percent": 23.5}, "structure": {"cell": {"a": 8.747, "b": 4.145, "c": 8.922, "beta": 105.93}, "sites": [["Tl", "2e", 0.1884, 0.25, 0.2531], ["Np", "2e", 0.685, 0.25, 0.164], ["Se", "2e", 0.1165, 0.25, 0.8756], ["Se", "2e", 0.5402, 0.25, 0.8312], ["Cl", "2e", 0.7968, 0.25, 0.4625]], "relaxed_in": "r²SCAN+rVV10", "starting_structure": "a calculated one from the Alexandria database"}, "ground_state": {"method": "r²SCAN+rVV10", "program": "dft", "energy_above_hull_meV_per_atom": 64, "magnetic_order": "antiferromagnetic"}, "notes_on_the_results": {"notes": ["Every transition is moved up by 0.91 eV, which makes the least direct gap 1.86 eV, as in HSE06. The band gap in HSE06 is 1.81 eV, and without phonons nothing is absorbed between the two.", "The transition across r²SCAN+rVV10's least direct gap is weak: its Kane energy 2|p|²/m is 0.04 eV, as a mean over polarisations. That is summed over the 4 transitions within about 0.03 eV of the lowest. The first transition at that point whose mean Kane energy is 1 eV or more lies 2.35 eV higher.", "The polarisations' onsets lie close together: their spread, from where one reaches 1 per μm to where all do, is 0.02 eV.", "Up to 9 eV, the mean ε₂, smoothed by 0.1 eV, has a peak of 9.1 at 5.9 eV.", "Light of 589 nm lies above the direct gap, so the index there is the real part of a complex one, which we haven't tested and which can change fast with the wavelength. The mean index doesn't rise from 656 nm to 486, where it is 2.89 and 2.88, so it has no Abbe number.", "Sunlight (AM1.5G) offers 19.4 mA/cm² above the band gap of 1.81 eV, of which a film 500 nm thick on a mirror, with no reflection at its front, absorbs 16.9 by direct transitions. With only the radiative loss of a perfect absorber with that gap, a film's efficiency would be 23.5%.", "The remaining notes are on the crystal's structure and ground state.", "The crystal's relaxation moved far from the starting structure.", "The ground state's band edges weren't searched for again with spin–orbit coupling, so its gap with that may be too wide."]}, "run_times": {"this_property": ["HSE06 single point with band energies, 2 runs (20 atoms, 15 k-points, bands at 9 k-points, spin-polarised): 19 to 37 min each on 32 vCPUs (Intel Xeon).", "PBEsol+U single point, 2 runs (20 atoms, 6 k-points, spin-polarised): 21 s to 2.9 min each on 4 vCPUs (AMD EPYC).", "PBEsol+U search for the lowest filling of the orbitals (20 atoms, 6 k-points, spin-polarised, light settings): 4.6 min on 4 vCPUs (AMD EPYC).", "r²SCAN+rVV10 single point with independent-particle optics, with its SCF unconverged (20 atoms, 72 k-points, 156 empty bands, spin-polarised): 5.8 min on 16 vCPUs (AMD EPYC).", "r²SCAN+rVV10 single point with independent-particle optics, 2 runs (20 atoms, 72 k-points, spin-polarised): 7.1 min (1 k-point for the optics, 80 empty bands) and 24 min (156 empty bands, k·p interpolation between the k-points) on 32 vCPUs (AMD EPYC).", "Together these used 48 vCPU-hours."]}}